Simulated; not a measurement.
{"formula": "Pd5AgP2", "space_group": "Immm", "property": "relaxed structure and formation energy", "method": {"name": "r²SCAN", "program": "dft", "known_error": "On compounds other than oxides and halides in our tests, it missed measured formation enthalpies by 0.06 eV per atom and volumes by 1.6% on average. Its competing phases and elements may have used any of our builds. Put on one zero, their energies agreed within 0.13 meV per atom in nine of ten, but about one magnetic run in fifty ended in another state."}, "notes": ["The hull is built from a list of measured and predicted phases of these elements, in the same method. Most of those were relaxed by a learned potential and then loosely by DFT, which in a few left the potential's cell as it was.", "In our tests the cohesive energies of 22 transition metals missed by 0.4 eV per atom on average, and a compound carries its elements' errors in proportion.", "The states at the Fermi level are averaged over about 0.1 eV.", "A label such as Pd1 counts that element's sites, in the structure's order.", "The formation energy is relative to fcc Pd (ferromagnetic in r²SCAN, unlike the real metal; the moments lower that metal by about 10 meV per Pd atom), fcc Ag and black P (measured enthalpies usually start from red P or else from white P, which lies higher).", "Our list of phases has no other structure of this formula, so none was compared."], "values": {"formation_energy_eV_per_atom": -0.398, "energy_above_hull_meV_per_atom": 46, "cohesive_energy_eV_per_atom": 4.17, "band_gap_eV": 0.0, "states_at_fermi_level_per_eV_per_atom": 0.39, "unenhanced_sommerfeld_coefficient_mJ_per_K2_per_mol_of_atoms": 0.92, "density_g_per_cm3": 9.29, "volume_Å3_per_atom": 15.68, "magnetic_order": "none", "dimensions_of_bonding": 3, "is_polar": false, "nearest_neighbours_Å": {"Pd–P": 2.29, "Pd–Ag": 2.92}, "neighbours": {"Pd1": "2 P at 2.30 Å (180° apart), 8 Pd at 2.86 Å and 2 Ag at 3.10 Å", "Pd2": "3 P (1 at 2.29 and 2 at 2.45 Å), 5 Pd (2 at 2.86, 2 at 2.94 and 1 at 2.99 Å) and 2 Ag at 2.92 Å", "Ag": "10 Pd (8 at 2.92 and 2 at 3.10 Å)", "P": "7 Pd (2 at 2.29, 1 at 2.30 and 4 at 2.45 Å)"}, "shortest_distances_of_other_pairs_Å": {"Ag–Ag": 3.64}, "lowest_mixture_of_other_formulas": [{"formula": "Pd3P", "space_group": "Pnma", "share_of_atoms": 0.8, "formation_energy_eV_per_atom": -0.509, "structure_is_from": "the Materials Project"}, {"formula": "Ag", "share_of_atoms": 0.125}, {"formula": "PdP2", "space_group": "C2/c", "share_of_atoms": 0.075, "formation_energy_eV_per_atom": -0.497, "structure_is_from": "the Materials Project"}], "energy_above_that_mixture_meV_per_atom": 46}, "structure": {"cell": {"a": 3.636, "b": 6.191, "c": 11.141}, "sites": [["Pd", "2a", 0, 0, 0], ["Pd", "8l", 0, 0.2582, 0.3537], ["Ag", "2d", 0.5, 0, 0.5], ["P", "4i", 0, 0, 0.2061]], "relaxed_in": "r²SCAN", "before_relaxation": {"source": "a calculated one from the Alexandria database", "space_group": "Immm", "cell": {"a": 3.636, "b": 6.268, "c": 11.246}, "sites": [["Pd", "2a", 0, 0, 0], ["Pd", "8l", 0, 0.258, 0.3533], ["Ag", "2d", 0.5, 0, 0.5], ["P", "4i", 0, 0, 0.2061]]}}, "notes_on_the_results": {"notes": ["DFT reaches this structure both by itself and after a learned potential has taken the relaxation's first steps. No distortion of lower symmetry was looked for, except any that an order of spins or orbitals brings, so the crystal may be unstable against one.", "Through its 2 P, Pd1 shares corners with 12 Pd (Pd–P–Pd 74 to 136°). Through its 3 P, Pd2 shares edges with 3 Pd, and corners with 12 Pd (Pd–P–Pd 74 to 148°). That count leaves out Ag.", "No lower state came from starting with parallel spins."]}, "run_times": {"relaxation_and_ground_state": ["The learned potential PET-MAD, first guess at the structure, which DFT may not use (8 atoms): 17 s on 4 vCPUs (AMD EPYC).", "r²SCAN single point, 6 runs (8 atoms): from 8 s (240 k-points, light settings) to 24 s (768 k-points) on 4 vCPUs (AMD EPYC), summing to 88 s.", "r²SCAN relaxation, 3 runs (8 atoms): from 7 s (288 k-points, 2 steps) to 16 s (768 k-points, 6 steps) on 16 vCPUs (AMD EPYC), summing to 34 s.", "r²SCAN relaxation (8 atoms, 120 k-points, 5 steps): 13 s on 4 vCPUs (AMD EPYC).", "r²SCAN single point with band energies (8 atoms, 432 k-points, bands at 307 k-points): 11 s on 16 vCPUs (AMD EPYC).", "Together these used 20 vCPU-minutes."]}}